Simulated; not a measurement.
{"formula": "K2CrO4", "space_group": "Pnma", "property": "a first look at the phonon spectrum and its stability", "method": {"name": "harmonic phonons in a learned potential, starting from the crystal as relaxed in r²SCAN", "program": "the learned potential PET-OMAD", "settings": {"potential": "PET-OMAD"}, "run_in": "PET-OMAD", "by_quantity": ["highest phonon at Γ without LO–TO splitting: PET-OMAD, harmonic, on a structure that the potential relaxed and DFT didn't"], "in_general": "The potential, and not DFT, relaxes the crystal. Force constants come from moving each atom in a supercell. A potential has no electric fields or spins, so the LO–TO splitting is missing. In PET-MAD, 14 of 217 non-magnetic crystals known at room temperature have imaginary modes, and nine in ten of the stable ones' entropies lie within 8% of measured ones (CRC Handbook; Robie and Hemingway, 1995). The potential gives the forces, and no DFT is run. Our own scripts relax the crystal, and find the force constants and frequencies at the calculated wavevectors. phonopy interpolates, and the scripts sum over its modes."}, "notes": ["Dispersion: every mode's frequency in cm⁻¹ along three lines from Γ, in the reciprocal axes of the conventional cell, up to the wave that doubles the primitive cell. A point with * is interpolated."], "caution": "Some of these results are doubtful; see the notes after them.", "structure": {"cell": {"a": 7.632, "b": 5.857, "c": 10.349}, "sites": [["K", "4c", 0.0125, 0.25, 0.1978], ["K", "4c", 0.3363, 0.25, 0.9157], ["Cr", "4c", 0.2713, 0.25, 0.5782], ["O", "4c", 0.1996, 0.25, 0.4282], ["O", "4c", 0.4856, 0.25, 0.581], ["O", "8d", 0.1962, 0.0214, 0.6513]], "relaxed_in": "r²SCAN", "starting_structure": "a measured one from the Crystallography Open Database"}, "values": {"has_no_imaginary_phonon_by_a_learned_potential": false, "lowest_optical_phonon_at_Γ_(negative_if_imaginary)_by_a_learned_potential_in_cm⁻¹": -14, "highest_phonon_at_Γ_without_the_LO_shift_by_a_learned_potential_in_cm⁻¹": 952, "lowest_phonon_among_the_waves_that_double_the_cell_(negative_if_imaginary)_by_a_learned_potential_in_cm⁻¹": -20, "most_imaginary_phonon_(negative_or_0_if_there_is_none)_by_a_learned_potential_in_cm⁻¹": -20, "top_of_the_phonon_spectrum_by_a_learned_potential_in_cm⁻¹": 961, "mean_phonon_frequency_by_a_learned_potential_in_cm⁻¹": null, "ratio_of_the_lowest_phonon_gap's_upper_edge_to_its_lower_(1_if_there_is_no_gap)_by_a_learned_potential": null, "zero-point_energy_by_a_learned_potential_in_meV_per_atom": null, "vibrational_entropy_at_298_K_by_a_learned_potential_in_J/(K·mol_of_atoms)": null, "harmonic_heat_capacity_at_298_K_by_a_learned_potential_in_J/(K·mol_of_atoms)": null}, "notes_on_the_results": {"notes": ["Harmonic phonons in the learned potential PET-OMAD, which learned PBEsol, from moving each atom in a supercell at least 11 Å across. The potential itself relaxed the crystal, to 16.45 Å³ per atom, and every value here is for that structure, which DFT didn't relax. The potential has no electric fields, so a polar insulator's LO–TO splitting is missing, and the top of its spectrum may be too low.", "Stability: there are imaginary modes at 2 of the 8 wavevectors that were calculated. The lowest mode is 20i cm⁻¹ at q = (0, 0, 1/2). It has 47% of its kinetic energy on O, 35% on K and 18% on Cr, and moves the atoms mostly along b. O moves furthest. So in this potential the crystal would distort at 0 K. A potential can invent such a mode, and only DFT can settle it. Here q is in the reciprocal axes of the conventional cell.", "At Γ the optical modes are at 14i, 32, 33, 45, 47, 50, 53, 60, 60, 64, 75, 78, 80, 82, 87, 88, 92, 92, 96, 100, 104, 104, 106, 106, 107, 108, 112, 112, 112, 113, 122, 127, 129, 129, 133, 135, 135, 140, 146, 151, 155, 156, 161, 168, 170, 335, 337, 340, 340, 341, 343, 344, 350, 376, 378, 381, 381, 381, 382, 384, 388, 392, 394, 396, 398, 878, 879, 880, 881, 892, 901, 902, 902, 904, 904, 908, 916, 930, 932, 944 and 952 cm⁻¹. The whole spectrum's top is 961 cm⁻¹.", "On the zone's boundary, where a wave doubles the cell, the lowest mode at each point is 20i cm⁻¹ at q = (0, 0, 1/2), 19 cm⁻¹ at q = (0, 1/2, 1/2), 19 cm⁻¹ at q = (1/2, 0, 0), 27 cm⁻¹ at q = (0, 1/2, 0), 38 cm⁻¹ at q = (1/2, 0, 1/2), 44 cm⁻¹ at q = (1/2, 1/2, 1/2) and 55 cm⁻¹ at q = (1/2, 1/2, 0).", "The following don't count as values, since they need every mode to be real. With every imaginary mode, which is 0.2% of all, taken as a real one of the same size, the sums over the zone give a mean frequency of 319 cm⁻¹, a zero-point energy of 59.2 meV per atom, and at 298 K an entropy of 29.5 and a heat capacity of 19.7 J/(K·mol of atoms). The lowest gap in the spectrum runs from 184 to 335 cm⁻¹.", "Along (ζ, 0, 0), ζ = 0: 14i, 0 (×3), 32, 33, 45, 47, 50, 53, 60, 60, 64, 75, 78, 80, 82, 87, 88, 92, 92, 96, 100, 104 (×2), 106, 106, 107, 108, 112, 112, 112, 113, 122, 127, 129, 129, 133, 135, 135, 140, 146, 151, 155, 156, 161, 168, 170, 335, 337, 340, 340, 341, 343, 344, 350, 376, 378, 381, 381, 381, 382, 384, 388, 392, 394, 396, 398, 878, 879, 880, 881, 892, 901, 902, 902, 904, 904, 908, 916, 930, 932, 944, 952; ζ = 1/24*: 14i, 4, 4, 8, 32, 33, 45, 48, 50, 53, 60, 61, 64, 74, 78, 80, 82, 87, 88, 92, 92, 96, 100, 104 (×2), 106, 107, 107, 108, 112, 112, 113, 113, 122, 128, 129 (×2), 133, 135, 135, 140, 146, 151, 155, 156, 161, 168, 171, 335, 337, 340, 340, 341, 343, 344, 350, 376, 378, 380, 381, 381, 382, 384, 388, 392, 394, 396, 398, 878, 879, 880, 881, 892, 901, 902, 902, 904, 904, 908, 917, 930, 932, 944, 952; ζ = 1/4*: 10i, 21, 25, 39, 42, 42, 45, 50, 52, 55, 59, 64, 69, 72, 74, 78, 83, 88, 90, 92, 93, 99, 101, 103, 103, 105 (×2), 107, 108, 110, 113, 113, 116, 122, 128, 129, 130, 132, 132, 135, 140, 147, 149, 156, 156, 165, 172, 179, 336, 338, 340, 340, 342, 343, 344, 351, 375, 377, 378, 379, 383, 385, 386, 388, 389, 392, 395, 396, 877, 878, 880, 881, 892, 900, 901, 902, 902, 903, 911, 927, 935, 937, 950, 955; ζ = 1/2: 19 (×2), 44 (×2), 46 (×2), 53 (×2), 60 (×2), 65 (×2), 74 (×2), 75 (×2), 84 (×2), 91 (×2), 95 (×2), 102 (×2), 104 (×2), 107 (×2), 109 (×2), 109 (×2), 124 (×4), 131 (×2), 136 (×2), 140 (×2), 155 (×2), 159 (×2), 183 (×2), 337 (×2), 341 (×2), 341 (×2), 349 (×2), 375 (×2), 378 (×2), 386 (×2), 388 (×2), 388 (×2), 392 (×2), 879 (×2), 880 (×2), 895 (×2), 902 (×2), 903 (×2), 920 (×2), 945 (×2), 956 (×2).", "Along (0, ζ, 0), ζ = 0: as above; ζ = 5/24*: 15i, 24, 26, 33, 45, 47, 53, 56, 58, 61, 66, 66, 74, 78, 83, 84, 84, 86, 88, 89, 95, 97, 101, 104, 104, 105, 105, 106, 108, 108, 109, 111, 119, 122, 126, 130, 135, 136, 138, 139, 141, 146, 150, 155, 156, 161, 166, 170, 336, 337, 339, 341, 343, 343 (×2), 349, 374, 377, 379, 380, 383, 383, 384, 389, 392, 393, 396, 397, 876, 878, 878, 879, 892, 900, 902, 903, 910, 913, 919, 920, 929, 933, 940, 956; ζ = 1/4*: 15i, 27, 29, 39, 48, 51, 53, 58, 60, 62, 66, 70, 76, 77, 83, 86, 88, 88, 88, 89, 95, 97, 100, 103, 104 (×2), 104, 106, 107, 108, 110, 111, 121, 122, 125, 129, 136, 139, 139, 140, 142, 147, 149, 155, 155, 161, 166, 170, 336, 337, 338, 342, 343, 343, 343, 349, 374, 377, 378, 380, 383, 383, 384, 389, 393, 393, 396, 397, 876, 878, 878, 879, 892, 900, 902, 903, 911, 915, 920, 924, 930, 933, 938, 958; ζ = 1/2: 27 (×2), 38 (×2), 63 (×2), 65 (×2), 69 (×2), 73 (×2), 80 (×2), 83 (×2), 87 (×2), 87 (×2), 96 (×2), 101 (×2), 105 (×2), 108 (×2), 113 (×2), 114 (×2), 118 (×2), 124 (×2), 143 (×2), 144 (×2), 148 (×2), 150 (×2), 158 (×2), 170 (×2), 336 (×2), 339 (×2), 344 (×2), 346 (×2), 374 (×2), 378 (×2), 383 (×2), 388 (×2), 392 (×2), 396 (×2), 878 (×2), 879 (×2), 896 (×2), 900 (×2), 919 (×2), 921 (×2), 934 (×2), 957 (×2).", "Along (0, 0, ζ), ζ = 0: as above; ζ = 1/4*: 17i, 17i, 19, 30, 36, 44, 48, 50, 54, 54, 58, 58, 63, 71, 71, 84, 84, 87, 88, 94, 96, 98, 100, 102, 104, 104, 105, 106, 106, 108, 110, 112, 114, 123, 123, 128, 130, 133, 136, 139, 143, 145, 154, 156, 157, 165, 168, 170, 336, 337, 340, 341, 341, 344, 345, 350, 376, 378, 380, 380, 382, 384, 385, 388, 392, 393, 396, 398, 878, 878, 879, 880, 893, 901, 901, 902, 903, 904, 919, 919, 927, 935, 942, 953; ζ = 11/24*: 20i, 19i, 32, 35, 51, 52, 54, 55, 55, 55, 56, 61, 61, 62, 69, 73, 88, 90, 91, 94, 94, 96, 101, 101 (×2), 102, 106 (×2), 106, 108, 108, 108, 117, 118, 126, 127, 132, 132, 139, 139, 147, 147, 154, 155, 164, 166, 170, 170, 336, 336, 340, 340, 342, 343, 347, 348, 377, 377, 380, 380, 383, 383, 386, 387, 392, 393, 396, 397, 878, 878, 878, 879, 897, 899, 901 (×2), 903, 903, 922, 924, 938, 939, 940, 946; ζ = 1/2: 20i (×2), 33 (×2), 52 (×2), 55 (×2), 56 (×2), 58 (×2), 62 (×2), 71 (×2), 89 (×2), 92 (×2), 95 (×2), 101 (×2), 102 (×2), 106 (×2), 107 (×2), 108 (×2), 117 (×2), 126 (×2), 132 (×2), 139 (×2), 147 (×2), 155 (×2), 165 (×2), 170 (×2), 336 (×2), 340 (×2), 342 (×2), 347 (×2), 377 (×2), 380 (×2), 383 (×2), 386 (×2), 393 (×2), 396 (×2), 878 (×2), 879 (×2), 898 (×2), 901 (×2), 903 (×2), 923 (×2), 939 (×2), 943 (×2)."], "on_the_method": {"caveats": ["Stability: there are imaginary modes at 2 of the 8 wavevectors that were calculated.", "The following don't count as values, since they need every mode to be real. With every imaginary mode, which is 0.2% of all, taken as a real one of the same size, the sums over the zone give a mean frequency of 319 cm⁻¹, a zero-point energy of 59.2 meV per atom, and at 298 K an entropy of 29.5 and a heat capacity of 19.7 J/(K·mol of atoms)."]}}, "run_times": {"this_calculation": ["The learned potential PET-OMAD, relaxation, and finite-displacement phonons in a supercell (224 atoms, 168 displacements): 96 s on 4 vCPUs (AMD EPYC).", "phonopy, phonon spectrum and thermal properties from given force constants (28 atoms): 2 s on 4 vCPUs (AMD EPYC).", "phonopy, phonon dispersion from given force constants (28 atoms): 2 s on 4 vCPUs (AMD EPYC).", "Together these used 6.7 vCPU-minutes."]}}